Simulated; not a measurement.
{"formula": "Sc3ZrNi", "space_group": "C2/m", "property": "electric field gradients and quadrupole couplings", "method": {"name": "r²SCAN", "program": "our DFT code", "known_error": "In our tests on 74 crystals, none a known magnet or with a U, 83 quadrupole couplings lay typically 10% from the measured ones, but small ones can be far off, and in four salts with nearly degenerate d orbitals Fe's Mössbauer splittings were mostly 1.6 to 3 times too large."}, "notes": ["The gradients are for atoms at rest. Vzz is the tensor's principal value of largest size. A coupling is the size of eQVzz/h, for the isotope's tabulated quadrupole moment Q (Stone, IAEA, INDC(NDS)-0833, 2021). A site's number counts its element's sites in the structure's order.", "The gradient at Ni is less sure than the known error says. In our repeats of gradients over 0.3 × 10²¹ V/m² that passed our other checks, our DFT code's and VASP's sizes differed by over a quarter at 17 of 48 sites of Ni and 12 of 44 of Ir, against 4% of all others.", "The gradients are those of the magnetic state, whose order, uneven filling of the orbitals or slight distortion can give a site a gradient or an asymmetry that the structure's symmetry forbids. Where it makes a site's atoms differ, the largest is given. An NQR line leaves out the hyperfine field of that order, which would split it."], "caution": "Some of these results are doubtful; see the notes after them.", "values": {"sites": {"Sc1": {"Vzz_1e21_V_per_m2": 1.03, "asymmetry": 0.07, "Vzz_axis": "at 83° to its shortest bond (to Ni)", "isotope": "45Sc", "quadrupole_coupling_size_MHz": 5.48, "highest_NQR_line_MHz": 1.17}, "Sc2": {"Vzz_1e21_V_per_m2": 1.95, "asymmetry": 0.08, "Vzz_axis": "at 85° to its shortest bond (to Ni)", "isotope": "45Sc", "quadrupole_coupling_size_MHz": 10.4, "highest_NQR_line_MHz": 2.22}, "Sc3": {"Vzz_1e21_V_per_m2": -1.33, "asymmetry": 0.87, "Vzz_axis": "at 42° to its shortest bond (to Ni)", "isotope": "45Sc", "quadrupole_coupling_size_MHz": 7.06, "highest_NQR_line_MHz": 1.39}, "Zr": {"Vzz_1e21_V_per_m2": 3.94, "asymmetry": 0.58, "isotope": "91Zr", "quadrupole_coupling_size_MHz": 16.8, "highest_NQR_line_MHz": 4.75}, "Ni": {"Vzz_1e21_V_per_m2": -1.83, "asymmetry": 0.27, "isotope": "61Ni", "quadrupole_coupling_size_MHz": 7.18, "highest_NQR_line_MHz": 3.63}}}, "structure": {"cell": {"a": 17.281, "b": 3.244, "c": 7.567, "beta": 102.8}, "sites": [["Sc", "4i", 0.0046, 0, 0.1989], ["Sc", "4i", 0.1788, 0, 0.8856], ["Sc", "4i", 0.1965, 0, 0.3147], ["Zr", "4i", 0.4099, 0, 0.4532], ["Ni", "4i", 0.3936, 0, 0.9309]], "relaxed_in": "r²SCAN", "starting_structure": "a calculated one from the Alexandria database"}, "ground_state": {"method": "r²SCAN", "program": "our DFT code", "energy_above_hull_meV_per_atom": 79, "magnetic_order": "ferromagnetic"}, "notes_on_the_results": {"notes": ["At Zr and Ni, a coarser mesh of k-points may change the gradient by up to a quarter, or by 0.04 × 10²¹ V/m² where it is small.", "Where the asymmetry is near 1, Vzz's sign and axis say little.", "The remaining notes are on the crystal's structure and ground state.", "DFT often gives a metal weak moments that the real one lacks, so this one's may not be real."]}, "run_times": {"this_property": ["Our DFT code, r²SCAN single point with electric field gradients, 2 runs (10 atoms, spin-polarised): 3.3 min (1,125 k-points) and 7.3 min (2,250 k-points) on 16 vCPUs (Intel Xeon)."]}}